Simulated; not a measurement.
{"formula": "Rb2TlUTe4", "space_group": "P2/m", "property": "magnetic ground state among collinear orders", "method": {"name": "r²SCAN+rVV10", "program": "dft", "known_error": "On compounds of Ce, Yb and the actinides in our tests, it told rightly whether a magnet has a net moment or is an antiferromagnet in 29 of 41, and gave moments to 30 of 43 that have no magnetic order. Its competing phases and elements may have used any of our builds. Put on one zero, their energies agreed within 0.13 meV per atom in nine of ten, but about one magnetic run in fifty ended in another state."}, "notes": ["The moments are spins alone, and a site's is that within a sphere whose radius is about 0.4 of its atom's shortest bond.", "A label such as Te1 counts that element's sites, in the structure's order.", "The values with spin–orbit coupling rest on a further run, with no atom moved and the spins started along c. All the others leave it out. A small change in an actinide's spin doesn't show that the coupling matters little.", "A partly filled 5f shell has several states in r²SCAN, and a calculation can end in one that is up to 0.1 eV per atom above the lowest, with another gap and another ranking of the magnetic orders. In our tests, r²SCAN's volumes for metals with moments on uranium ran from 4% too small to 7% too large.", "The moments on uranium are the spins alone, without the orbital moment, which opposes the spin and is usually as large or larger. The real moments on uranium, and their order, may be quite different, and in many such metals they vanish.", "DFT can miss strong correlation in the 5f bands of uranium, so the real states at the Fermi level may be quite different.", "r²SCAN+rVV10 can give a metal moments that are too large, or that the real one lacks, and can choose the wrong order."], "caution": "Some of these results are doubtful; see the notes after them.", "structure": {"cell": {"a": 8.177, "b": 4.58, "c": 8.696, "beta": 107.17}, "sites": [["Rb", "1a", 0, 0, 0], ["Rb", "1e", 0.5, 0.5, 0], ["Tl", "1f", 0, 0.5, 0.5], ["U", "1g", 0.5, 0, 0.5], ["Te", "2m", 0.2613, 0, 0.7019], ["Te", "2n", 0.285, 0.5, 0.2992]], "relaxed_in": "r²SCAN+rVV10", "starting_structure": "a calculated one from the Alexandria database"}, "values": {"magnetic_order": "antiferromagnetic", "kind_of_order_is_decided_in_this_method": false, "net_moment_μB_per_formula_unit": 0.0, "site_moments_μB": {"U": [2.02, -2.02], "Te1": [0.09, -0.09], "Te2": [0.09, -0.09]}, "with_spin_orbit": {"sizes_of_spin_moments_μB": {"U": 1.84}}, "without_it_on_the_same_k_points": {"sizes_of_spin_moments_μB": {"U": 2.03}}, "list_of_orders": [{"order": "the ground state's order (spins opposed in none of the U–U pairs at 4.58 Å, none at 8.17 Å and all at 8.70 Å)", "energy_meV_per_magnetic_atom": -0.3}, {"order": "parallel spins", "energy_meV_per_magnetic_atom": 0}, {"order": "spins opposed in all of the U–U pairs at 4.58 Å, all at 8.17 Å and none at 8.70 Å", "energy_meV_per_magnetic_atom": 13.2}, {"order": "spins opposed in all of the U–U pairs at 4.58 Å, all at 8.17 Å and all at 8.70 Å", "energy_meV_per_magnetic_atom": 15.2}]}, "ground_state": {"method": "r²SCAN+rVV10", "program": "dft", "energy_above_hull_meV_per_atom": 42}, "notes_on_the_results": {"notes": ["By their coarse meshes of k-points, the list's energies can be several meV off.", "The magnetic order is undecided, since the lowest states are too close to rank with confidence. One of them has a net moment of 1.6 μB per formula unit, and the values are for another. Spins are parallel out to 8.18 Å, and opposed in all of the U–U pairs at 8.70 Å and in none at 9.16 Å. The spins form alternating (001) layers, 8.3 Å apart.", "This is the lowest state found from ten collinear starts. The list's distances and energies, per U, are from rougher runs with fewer k-points, on the structure relaxed from parallel spins. With the two compared states relaxed and with the full k-points, this state lies 1.0 meV per U below parallel spins. The list leaves out further states, from +15.4 up."]}}